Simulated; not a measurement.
{"formula": "AcMgPbI", "space_group": "R-3m", "property": "refractive index and optical absorption", "method": {"name": "r²SCAN+rVV10 by independent particles, moved to HSE06's gap, without excitons, local fields, phonons or spin–orbit coupling", "program": "dft", "known_error": "In our tests on 54 crystals with direct gaps over 1.2 eV, it missed the refractive index measured below the gap by 3% on average, while Abbe numbers were about a quarter too high, and absorption near the edge was often only half the measured."}, "notes": ["Local fields would lower the index and the absorption most for light polarised perpendicular to its layers. In our tests on four layered semiconductors, that index less the one within the layers was 0.2 to 0.6 too high, so a large birefringence may be half the real one, and a small one many times too small or of the wrong sign. If p, d or f levels of Pb and I form a band edge, spin–orbit coupling mixes them, which can brighten a weak or forbidden transition, though not one that parity forbids, and can shrink the spread between polarisations.", "The onsets share the error of HSE06's gap. In our tests on ten halides of Tl or Pb, HSE06 without spin–orbit coupling missed the measured gap by 0.3 eV on average, either way.", "In our tests on five halides of Tl or Pb, HSE06's gap with the coupling was 0.4 to 1.0 eV narrower than the measured one.", "Coordinates of k are in the reciprocal axes of the conventional cell.", "The remaining notes are on the crystal's structure and ground state.", "Without spin–orbit coupling, the gap in r²SCAN+rVV10 of a compound of Pb, Bi or Po can be far wider than the real one, as it is in PbTe and Bi₂Te₃.", "With spin–orbit coupling a gap in r²SCAN+rVV10 is usually too narrow, so it needn't be nearer the real one than the gap without."], "caution": "Some of these results are doubtful; see the notes after them.", "structure": {"cell": {"a": 4.828, "c": 44.519}, "sites": [["Ac", "6c", 0, 0, 0.0845], ["Mg", "6c", 0, 0, 0.311], ["Pb", "6c", 0, 0, 0.3775], ["I", "6c", 0, 0, 0.2032]], "relaxed_in": "r²SCAN+rVV10", "starting_structure": "a calculated one from the Alexandria database"}, "values": {"refractive_index_at_long_wavelengths": 3.25, "electronic_permittivity": 10.5, "refractive_index_at_589_nm": 4.32, "refractive_index_at_589_nm_by_polarisation": {"across c": 4.54, "along c": 3.89}, "birefringence_at_long_wavelengths": 0.166, "birefringence_at_589_nm": 0.649, "abbe_number": null, "onset_of_direct_absorption_at_1_per_μm_eV": 1.31, "onset_above_band_gap_eV": 0.35, "onset_of_direct_absorption_at_10_per_μm_eV": 1.79, "direct_absorption_at_589_nm_per_μm": 19, "efficiency_of_an_ideal_solar_cell_0.5_μm_thick_by_direct_absorption_percent": 21.8}, "ground_state": {"method": "r²SCAN+rVV10", "program": "dft", "energy_above_hull_meV_per_atom": 24, "magnetic_order": "none"}, "notes_on_the_results": {"notes": ["Every transition is moved up by 0.20 eV, which makes the least direct gap 1.31 eV, as in HSE06. The band gap in HSE06 is 0.97 eV, and without phonons nothing is absorbed between the two.", "The transition across r²SCAN+rVV10's least direct gap, at the zone-boundary point k = (0.5, 0, 0.5), is weak: its Kane energy 2|p|²/m is 0.58 eV, as a mean over polarisations (0.86 across c and 0.00 along c). The first transition at that point whose mean Kane energy is 1 eV or more lies 0.47 eV higher.", "Some polarisation reaches 1 per μm at 1.31 eV, and at 1.74 eV all of them do, a spread of 0.43 eV. By axis, it is first reached at 1.31 eV across c and 1.74 eV along c.", "Up to 8 eV, the mean ε₂, smoothed by 0.1 eV, has peaks of 18 at 2.3 eV and 3.7 at 7.1 eV.", "Light of 589 nm lies above the direct gap, so the index there is the real part of a complex one, which we haven't tested and which can change fast with the wavelength. The mean index doesn't rise from 656 nm to 486, where it is 4.17 and 3.15, so it has no Abbe number.", "Sunlight (AM1.5G) offers 50.1 mA/cm² above the band gap of 0.97 eV, of which a film 500 nm thick on a mirror, with no reflection at its front, absorbs 35.3 by direct transitions. With only the radiative loss of a perfect absorber with that gap, a film's efficiency would be 21.8%. With so indirect a gap a real film also absorbs with a phonon's help, as silicon does, and could be far more efficient.", "Spin–orbit coupling, which is left out, narrows the least direct gap by 0.12 eV, and may move the onsets by as much. A solar cell's efficiency could be far from this one."]}, "run_times": {"this_property": ["HSE06 single point with band energies (8 atoms, 64 k-points, bands at 2 k-points): 71 s on 32 vCPUs (Intel Xeon).", "r²SCAN+rVV10 single point with independent-particle optics, 2 runs (8 atoms, 121 k-points): 40 s (1 k-point for the optics, 39 empty bands) and 4.7 min (75 empty bands, k·p interpolation between the k-points) on 4 vCPUs (Intel Xeon).", "Together these used 59 vCPU-minutes."]}}